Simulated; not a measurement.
{"formula": "InSb2Se3", "space_group": "P-3m1", "property": "surface energy and work function", "of": {"face": "(0 0 0 1)", "terminations": ["Sb, with Sb at 1.63 Å beneath it as cut", "Se, with Sb at 1.53 Å beneath it as cut"]}, "method": {"name": "r²SCAN+rVV10 on a slab", "program": "dft", "known_error": "In our r²SCAN tests, work functions were 0.2 eV too low on average and up to 0.7 (37 faces of 16 crystals), and five elements' mean surface energies within 21% of measurement; compounds' are untested."}, "notes": ["The surface stress is rough: in our test on one face of a metal, it went from 0.8 to 1.9 N/m with the mesh and the thickness.", "Layers, chains or molecules can stay where the learned potential left them, with forces under the limit, so the outer atoms' moves are unsure.", "The cut breaks no bond between nearest neighbours.", "The slab's two sides differ, so its energy and stress are their means, and any pair of numbers is in the order of the terminations.", "The slab is bare and stoichiometric. A learned potential (PET-OMat) chose its cut and starting positions, from which r²SCAN+rVV10 relaxed it, with its middle held. A reconstruction may have been missed, and no other thickness was tried.", "The values leave out spin–orbit coupling.", "The remaining notes are on the crystal's structure and ground state.", "The ground state's two gaps alone don't show whether spin–orbit coupling has inverted the bands."], "caution": "Some of these results are doubtful; see the notes after them.", "structure": {"cell": {"a": 4.046, "c": 23.286}, "sites": [["In", "2c", 0, 0, 0.1202], ["Sb", "2d", "1/3", "2/3", 0.2771], ["Sb", "2d", "1/3", "2/3", 0.5349], ["Se", "2c", 0, 0, 0.3428], ["Se", "2d", "1/3", "2/3", 0.0649], ["Se", "2d", "1/3", "2/3", 0.8024]], "relaxed_in": "r²SCAN+rVV10", "starting_structure": "a calculated one, made by putting other elements into a structure from the Materials Project or the Crystallography Open Database and relaxing it with the learned potential PET-OMat", "slab": {"atoms": 12, "thickness_A": 23.3, "surface_cell": {"a": 4.05, "b": 4.05, "gamma": 120.0}}}, "values": {"mean_surface_energy_J_per_m2": 0.16, "cleavage_energy_meV_per_A2": 20.6, "work_function_eV": null, "mean_tensile_surface_stress_averaged_over_directions_N_per_m": 0.6, "outer_atoms_move_out_from_slab_middle_A": [{"Sb": 0.1}, {"Se": 0.0}]}, "ground_state": {"method": "r²SCAN+rVV10", "program": "dft", "energy_above_hull_meV_per_atom": 26, "magnetic_order": "none"}, "notes_on_the_results": {"notes": ["The crystal has next to no gap, but the slab has one of 0.30 eV, and its Fermi level is taken at the middle of that. So its levels are unreliable, and aren't given as values.", "Another cut of this face gives 0.14 J/m².", "The remaining notes are on the crystal's structure and ground state.", "The ground state's bands, in r²SCAN+rVV10, touch or overlap only slightly, and that functional can close a real gap."]}, "run_times": {"this_property": ["The learned potential PET-OMat, first guess at the structure, which DFT may not use (12 atoms): 10 s on 4 vCPUs (AMD EPYC).", "The learned potential PET-OMat, screening and relaxations of candidate slabs (at most 128 atoms, 14 faces): 9.0 min on 16 vCPUs (AMD EPYC).", "r²SCAN+rVV10 relaxation in a fixed cell, 2 runs (12 atoms, 81 k-points, cell with vacuum): 6 s (4 steps) and 10 s (6 steps) on 16 vCPUs (AMD EPYC).", "r²SCAN+rVV10 single point, 3 runs (12 atoms): from 6 s to 11 s (both of those: 196 k-points, cell with vacuum) on 16 vCPUs, summing to 25 s.", "r²SCAN+rVV10 single point with band energies (12 atoms, 196 k-points, bands at 16 k-points, cell with vacuum): 9 s on 16 vCPUs (AMD EPYC).", "Together these used 2.6 vCPU-hours.", "These runs were for 2 cuts of its faces together."]}}